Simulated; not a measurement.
{"formula": "Zr3NiIr2Zn2Ga", "space_group": "Amm2", "property": "optical response and colour of a metal", "method": {"name": "r²SCAN", "program": "dft", "known_error": "In our tests on 21 metals, its reflectance near 633 nm missed the measured one by 4 percentage points in the median, but by 19 to 28 in copper, TiN and AuAl₂, and in an earlier test by 38 in VN."}, "notes": ["The spectrum is that of independent particles, without local fields or spin–orbit coupling. The free electrons' damping isn't calculated, but taken as 0.1 eV. The transitions between bands are smeared by 0.1 eV, and their lifetimes, which would smooth peaks and dips, are left out.", "A reflectance is a flat surface's at normal incidence, and the colour is that of its mirror reflection in daylight. They and ε are means over polarisations. The film is free-standing and has that mean ε, and the sunlight is AM1.5G. The sphere is far smaller than the wavelength, and a value for a range is a mean over photon energy.", "The lowest plasmon is taken as the first energy at which ε₁ rises through zero with an ε₂ under 2, or under 5 if that zero is sharp. The strongest peak of energy loss can lie far higher. Over 8 eV ε₁ often grazes zero, so the plasmon can be many eV wide, and another zero could have counted. Its energy hasn't been tested against measurement."], "structure": {"cell": {"a": 3.344, "b": 12.45, "c": 7.151}, "sites": [["Zr", "2a", 0, 0, 0], ["Zr", "4d", 0, 0.2006, 0.4042], ["Ni", "2a", 0, 0, 0.5987], ["Ir", "4e", 0.5, 0.1656, 0.1039], ["Zn", "4e", 0.5, 0.1272, 0.7299], ["Ga", "2b", 0.5, 0, 0.3524]], "relaxed_in": "r²SCAN", "starting_structure": "a calculated one from the Open Quantum Materials Database"}, "values": {"unscreened_plasma_energy_of_free_electrons_eV": 3.38, "least_unscreened_plasma_energy_over_polarisations_eV": 2.55, "polarisation_of_plasmon_and_onset": "along a", "lowest_plasmon_eV": 15.45, "interband_onset_eV": null, "reflectance_percent": {"450 nm": 55, "550 nm": 55, "633 nm": 53, "650 nm": 52}, "permittivity_at_633_nm": {"ε1": 6.0, "ε2": 23}, "interband_ε2": {"0.5 eV": 125, "0.75 eV": 56, "1 eV": 29, "1.25 eV": 20, "1.5 eV": 22, "2 eV": 23, "3 eV": 15, "5 eV": 11}, "colour_CIELAB": {"L*": 79, "a*": -1, "b*": 0, "C*": 1}, "sunlight_absorbed_by_an_opaque_piece_percent": 42, "daylight_through_a_10_nm_film_percent": 19, "width_of_hyperbolic_range_eV": 0.0, "absorption_of_a_small_sphere_in_water_um2_per_um3": {"400 to 700 nm": 13, "700 to 1350 nm": 5.5}, "mean_interband_ε2_from_800_to_2500_nm": 43}, "ground_state": {"method": "r²SCAN", "program": "dft", "energy_above_hull_meV_per_atom": 51, "magnetic_order": "none"}, "notes_on_the_results": {"notes": ["The free electrons' plasma energy is 3.38 eV (4.6 along a, 2.6 along b and 2.6 along c). The plasmon is given for light polarised along a, where the crystal conducts best. That polarisation's ε₁ first rises through zero at 1.53 eV, but with an ε₂ of 17 that is too damped to count as a plasmon. The lowest zero that is sharp, or has little loss, is the plasmon at 15.45 eV.", "Up to 8 eV, the mean ε₂ of the transitions between bands has a local peak of 25 at 2.1 eV. For light polarised along a, the ε₂ of the transitions between bands is already over 1 at 0.3 eV, the lowest energy that is looked at, so no onset is given. A clear window, in which it stays under 1 just above the plasmon, is looked for only where the plasmon lies under 5 eV.", "At 633 nm, depending on the polarisation, it reflects 53% along a, 51% along b and 53% along c, a contrast of 2 points.", "The absorption of a small sphere of it in water has no strong, clear peak between 0.5 and 5 eV, but rises to 48 μm² per μm³ by 5 eV. The sphere's plasmon needs ε₁ near −3.5 and a small ε₂.", "From 1.24 eV to 1.52 eV, ε₁ is negative for one polarisation and positive for another, and that is the widest of several such stretches. But to count as hyperbolic it has to be larger in size than ε₂ in both, and no such range is 0.05 eV wide. Within that stretch it comes nearest at 1.38 eV, where ε is −5.6 + 15i along a, 7.5 + 20i along b and 6.8 + 23i along c."]}, "run_times": {"this_property": ["r²SCAN single point with independent-particle optics (9 atoms, 396 k-points, 198-point k-mesh for the optics, 140 bands, k·p interpolation between the k-points): 79 s on 4 vCPUs (AMD EPYC)."]}}